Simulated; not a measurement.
{"property": "hyperfine couplings of a paramagnetic defect, as ESR and ENDOR would see them", "host": "SiGe, ordered as zinc blende (the real alloy is random)", "formula": "SiGe", "defect": "Pd on a site of Si", "symbol": "Pd_Si", "charge": -1, "spin_S": "1/2", "method": "Every coupling is calculated by DFT, and not measured, in the plane-wave PAW program VASP 6.6.1 (a patched build), with the tensors as in Szász, Hornos, Marsman and Gali (Phys. Rev. B 88, 075202). Each is under its method's name: the screened hybrid HSE06; DD-PBE0, an unscreened hybrid with a share of 1/ε∞ = 0.081 of exact exchange (with ε∞ from HSE06 in our DFT code); the meta-GGA r²SCAN; or the GGA PBEsol. With less exact exchange a trapped carrier tends to spread further. The cell has 216 sites, on r²SCAN's lattice from our DFT code, with the Γ point alone, a cutoff of 400 eV and the PAW files Ge_GW, Pd_sv_GW and Si_GW. The starting structure and the spin came from an earlier search over sites, shapes and spins, in r²SCAN and HSE06 in our DFT code. That state was first relaxed more tightly in HSE06 in that program. HSE06 relaxed it at that spin, aiming at forces under 0.05 eV/Å. Each method was then made self-consistent at that one structure and spin, from HSE06's orbitals. To show the one k-point's error, which is probably smaller in the hybrids, PBEsol was also run on a 2×2×2 Monkhorst–Pack mesh. The contact term includes VASP's perturbative term for the core's polarisation at Pd, which VASP finds with a GGA's potential in every method. It leaves out the frozen core's polarisation at Ge and Si. No quadrupole coupling is given for Pd and Ge, as the field gradient there depends too much on the PAW file or on spin–orbit coupling. The calculation is scalar-relativistic, with no spin–orbit coupling, and so has no g shift and no orbital term. It has no vibrations either. Nuclear spins, moments and abundances are from EasySpin's table, after Stone (IAEA INDC(NDS)-0658 and 0650).", "lab_check": "For transition-metal guests' own nuclei, the method missed its check against 28 measured couplings: HSE06's median error in a coupling's size was 39%, with 8 within 30%. DD-PBE0's was 39%, r²SCAN's 51% and PBEsol's 48%. Even the 16 d³ and d⁵ ions of V to Fe, which have little orbital moment, were all too small in size in HSE06, by 30 to 57%. The 5 d⁷ and d⁸ ions of Co, Ni and Cu, whose orbital term is left out, were all too large, by 15 to 216%. For nuclei other than transition-metal guests' own, the method passed its check against 73 measured couplings of 45 centres: HSE06's median error in a coupling's size was 7%, with 65 within 30%. DD-PBE0's was 7%, r²SCAN's 10% and PBEsol's 19%. HSE06's median error in 16 measured quadrupole couplings' sizes was 8%, and 58 of 71 centres had the point group of their source's model. Signs weren't checked, and many of the measured values were read from abstracts or from others' tables. Another 8 measured centres have no finished calculation.", "known_error": "In tests in HSE06 on a few centres, the largest coupling of the atom with the most spin changed by up to 7% in a cell twice as large (5 centres, in SiC, AlN, Si₃N₄ and HfO₂), by up to 3% with a higher cutoff and finer grids (9 centres), and by under 1% when relaxed further (10). In the first two of those tests, weaker couplings changed by up to 11% and 6%. All of those were at the Γ point. For five more centres in smaller cells of InGaZnO₄, In₂O₃ and ZnO, three of them at a mean-value point, the higher cutoff and finer grids changed none by over 4%. In narrower gaps the spin reaches further, and the errors are larger: for Se⁺ in Si, in PBEsol, 512 sites on a mesh changed the nearest Si's coupling by about 20%, and a weaker one by over a factor of two. Each PAW file was tested on a few small radicals or free ions, against all-electron X2C in PySCF in the same functional, with the coupling's operator by our own code. Each isotope below has VASP's error in a for the worst test with s-like spin, and for the worst with pure p or d spin, whose a comes from polarisation alone, where there was such a test. Those errors are percentages of the all-electron HSE06 value, and a positive one lies on the side away from zero. With p or d spin, much of r²SCAN's and PBEsol's difference from HSE06 in a is this error in the core's treatment, so b and the atoms' spins compare the functionals more fairly. The field gradients weren't tested in that way. Quadrupole couplings of B, Zn, Ga, Ge and In may be somewhat off. Searching 47 defects again, with three times the random moves, found a state that was over 0.1 eV lower at 5 of their 154 stable charges (3%), all in oxides.", "definitions": "Couplings are for H = S·A·I, with the state's whole spin S, and include the sign of the isotope's magnetic moment. The isotropic part a is the contact term. The axial part b is half of the dipolar principal value of largest size, so an axial tensor has a + 2b along its axis and a − b across it. At g = 2, 28.0 MHz splits a line by 1 mT. Vzz is the electric field gradient's principal value of largest size, and η is |Vxx − Vyy|/|Vzz|. In the methods other than HSE06, b and Vzz are from the principal values whose axes lie nearest to HSE06's. An atom's spin is the net spin, in electrons, of all the space that is nearer to it than to any other atom, so a vacancy's is shared among its neighbours. The parts by angular momentum are those within its PAW sphere, which misses much of a diffuse orbital and can take in some of a neighbour's. Places are in Å from the defect's middle. They and the axes are in the Cartesian frame of the primitive cell below. A small v is a vacancy.", "notes": ["The search's lowest state in HSE06 was a quartet. The distorted doublet just above it is given by our choice, since a hybrid can favour a high spin too much.", "Another state, with S = 3/2, was relaxed too, and in HSE06 lies 0.03 eV above this one, which is too close to tell which is the ground state.", "In PBEsol on the mesh a level is partly filled, or a filled one lies above an empty one, so there the state isn't a gapped ground state at this spin.", "In PBEsol the largest coupling of the atom with the most spin differs between the one k-point and the mesh by 26% of the larger, so the other methods' values may be rough too.", "Spin lies in the d shell of Pd. Except in high-spin d⁵ and octahedral d³, the missing orbital term can change its couplings by up to a factor of three, or even their sign."], "structure_in_HSE06": {"in_words": "One Pd lies on a 4-fold site of Si, with 4 Ge at 2.37 to 2.43 Å.", "atoms_as_element_x_y_z_spin": ["Pd 0.00 0.00 0.00 0.24", "Ge 1.51 1.52 -1.03 0.01", "Ge -1.52 -1.51 -1.03 0.01", "Ge 1.35 -1.35 1.48 0.15", "Ge -1.36 1.36 1.48 0.15"]}, "spin_on_all_atoms_by_element": {"HSE06": {"Ge": 0.49, "Pd": 0.24, "Si": 0.27}, "DD-PBE0": {"Ge": 0.48, "Pd": 0.22, "Si": 0.3}, "r²SCAN": {"Ge": 0.48, "Pd": 0.23, "Si": 0.29}, "PBEsol": {"Ge": 0.44, "Pd": 0.15, "Si": 0.41}, "PBEsol on the mesh": {"Ge": 0.46, "Pd": 0.2, "Si": 0.34}}, "isotopes": {"¹⁰⁵Pd": {"I": "5/2", "γ/2π_MHz/T": -1.959, "Q_barn": 0.66, "natural_abundance_percent": 22.33, "tests_on_radicals": {"with pure d spin": {"all_electron_a_in_HSE06_MHz": 134, "VASP's_error_percent": {"HSE06": 2, "r²SCAN": 11, "PBEsol": 0}}}}, "⁷³Ge": {"I": "9/2", "γ/2π_MHz/T": -1.49, "Q_barn": -0.19, "natural_abundance_percent": 7.73, "tests_on_radicals": {"with s-like spin": {"all_electron_a_in_HSE06_MHz": -209, "VASP's_error_percent": {"HSE06": 1, "r²SCAN": -2, "PBEsol": 1}}, "with pure p spin": {"all_electron_a_in_HSE06_MHz": -60.2, "VASP's_error_percent": {"HSE06": -3, "r²SCAN": -14, "PBEsol": 0}}, "VASP's_error_in_b_in_HSE06_percent": 1}}, "²⁹Si": {"I": "1/2", "γ/2π_MHz/T": -8.465, "natural_abundance_percent": 4.6832, "tests_on_radicals": {"with s-like spin": {"all_electron_a_in_HSE06_MHz": -416, "VASP's_error_percent": {"HSE06": 1, "r²SCAN": -5, "PBEsol": 2}}, "with pure p spin": {"all_electron_a_in_HSE06_MHz": -145, "VASP's_error_percent": {"HSE06": 3, "r²SCAN": -15, "PBEsol": 8}}, "VASP's_error_in_b_in_HSE06_percent": -1}}}, "about_the_shells": "No symmetry was imposed on the runs. The approximate point group has those of the crystal's operations that keep the nearby atoms within 0.07 Å (0.2 Å in a flexible network, if its bonds match), and the main spins and their couplings within 15%, in HSE06 or on a mesh if one was run. Spins and tensors are averaged over it, since the supercell and its k-point often have less symmetry than the defect. Where they split like nuclei by more than that, the group found is too low. A shell is the nuclei of one element that lie about as far from the defect's middle and whose principal values match within about 5% of the largest, by symmetry or by chance. Its values are their mean, and its place, neighbours and axis are those of one of them. Only the defect's own atoms, those with the most spin and the most strongly coupled are given, and none that lies nearly as close to the defect's image in the next cell. The values are for one frozen structure, whose spin can be gathered on fewer atoms than ESR finds. A real centre that hops or tunnels between like distortions shows their average, and one on another of the host's sites may differ.", "approximate_point_group": "C2v", "shells": [{"nucleus": "¹⁰⁵Pd", "count": 1, "role": "the defect's own and the one with the most spin in HSE06", "place_Å": "0.00 0.00 0.00", "neighbours": "4 Ge at 2.37 to 2.43 Å", "spin_on_each_atom": {"HSE06": 0.237, "DD-PBE0": 0.217, "r²SCAN": 0.229, "PBEsol": 0.147, "PBEsol on the mesh": 0.202}, "spin_in_its_sphere_in_HSE06": {"s": -0.001, "p": 0.026, "d": 0.122}, "isotropic_a_MHz": {"HSE06": 24.0, "DD-PBE0": 13.8, "r²SCAN": 24.0, "PBEsol": 3.0, "PBEsol on the mesh": 4.75}, "core's_part_of_a_in_HSE06_MHz": 5.22, "axial_b_MHz": {"HSE06": -18.7, "DD-PBE0": -16.5, "r²SCAN": -17.2, "PBEsol": -11.4, "PBEsol on the mesh": -13.8}, "principal_values_in_HSE06_MHz": [56.5, 28.9, -13.5], "axis_of_b_in_HSE06": "-0.71 0.71 0.00"}, {"nucleus": "⁷³Ge", "count": 2, "caution": "Some of these results are doubtful; see the notes after them.", "place_Å": "-1.36 1.36 1.48", "from_the_nearest_atom_with_the_most_spin_Å": 2.43, "neighbours": "3 Si at 2.39 to 2.42 Å and 1 Pd at 2.43 Å", "spin_on_each_atom": {"HSE06": 0.154, "DD-PBE0": 0.136, "r²SCAN": 0.143, "PBEsol": 0.095, "PBEsol on the mesh": 0.115}, "spin_in_its_sphere_in_HSE06": {"s": 0.021, "p": 0.07, "d": 0.001}, "isotropic_a_MHz": {"HSE06": -72.9, "DD-PBE0": -60.4, "r²SCAN": -63.3, "PBEsol": -32.5, "PBEsol on the mesh": -56.3}, "axial_b_MHz": {"HSE06": -7.37, "DD-PBE0": -6.52, "r²SCAN": -6.8, "PBEsol": -4.76, "PBEsol on the mesh": -5.31}, "principal_values_in_HSE06_MHz": [-87.6, -65.9, -65.1], "axis_of_b_in_HSE06": "0.60 -0.60 -0.54", "notes_on_the_results": {"caution": ["Between the one k-point and the mesh, PBEsol differs by over a third in this shell's largest hyperfine coupling, so every method is rough there."]}}, {"nucleus": "²⁹Si", "count": 2, "caution": "Some of these results are doubtful; see the notes after them.", "place_Å": "2.78 -2.78 0.22", "from_the_nearest_atom_with_the_most_spin_Å": 3.94, "neighbours": "4 Ge at 2.39 to 2.40 Å", "spin_on_each_atom": {"HSE06": 0.047, "DD-PBE0": 0.046, "r²SCAN": 0.044, "PBEsol": 0.033, "PBEsol on the mesh": 0.043}, "spin_in_its_sphere_in_HSE06": {"s": 0.004, "p": 0.012, "d": 0.003}, "isotropic_a_MHz": {"HSE06": -32.4, "DD-PBE0": -31.0, "r²SCAN": -35.3, "PBEsol": -20.3, "PBEsol on the mesh": -34.6}, "axial_b_MHz": {"HSE06": -4.5, "DD-PBE0": -4.19, "r²SCAN": -4.17, "PBEsol": -2.6, "PBEsol on the mesh": -3.6}, "principal_values_in_HSE06_MHz": [-41.4, -28.8, -26.9], "axis_of_b_in_HSE06": "-0.57 0.57 0.58", "notes_on_the_results": {"caution": ["Between the one k-point and the mesh, PBEsol differs by over a third in this shell's largest hyperfine coupling, so every method is rough there."]}}, {"nucleus": "²⁹Si", "count": 4, "caution": "Some of these results are doubtful; see the notes after them.", "place_Å": "-0.05 -2.75 -2.49", "from_the_nearest_atom_with_the_most_spin_Å": 3.71, "neighbours": "4 Ge at 2.40 to 2.42 Å", "spin_on_each_atom": {"HSE06": 0.016, "DD-PBE0": 0.017, "r²SCAN": 0.017, "PBEsol": 0.015, "PBEsol on the mesh": 0.017}, "spin_in_its_sphere_in_HSE06": {"s": 0.002, "p": 0.005}, "isotropic_a_MHz": {"HSE06": -18.1, "DD-PBE0": -16.5, "r²SCAN": -19.7, "PBEsol": -8.76, "PBEsol on the mesh": -21.7}, "axial_b_MHz": {"HSE06": -1.92, "DD-PBE0": -1.9, "r²SCAN": -1.97, "PBEsol": -1.39, "PBEsol on the mesh": -1.71}, "principal_values_in_HSE06_MHz": [-22.0, -16.4, -16.0], "axis_of_b_in_HSE06": "0.72 -0.48 -0.50", "notes_on_the_results": {"caution": ["Between the one k-point and the mesh, PBEsol differs by over a third in this shell's largest hyperfine coupling, so every method is rough there."]}}, {"nucleus": "⁷³Ge", "count": 2, "place_Å": "-4.18 4.18 1.60", "from_the_nearest_atom_with_the_most_spin_Å": 6.12, "neighbours": "4 Si at 2.39 to 2.40 Å", "spin_on_each_atom": {"HSE06": 0.031, "DD-PBE0": 0.03, "r²SCAN": 0.031, "PBEsol": 0.024, "PBEsol on the mesh": 0.029}, "spin_in_its_sphere_in_HSE06": {"s": 0.004, "p": 0.016, "d": 0.001}, "isotropic_a_MHz": {"HSE06": -13.1, "DD-PBE0": -13.7, "r²SCAN": -15.2, "PBEsol": -18.0, "PBEsol on the mesh": -15.2}, "axial_b_MHz": {"HSE06": -1.79, "DD-PBE0": -1.76, "r²SCAN": -1.81, "PBEsol": -1.29, "PBEsol on the mesh": -1.46}, "principal_values_in_HSE06_MHz": [-16.7, -11.4, -11.1], "axis_of_b_in_HSE06": "0.61 -0.61 -0.51"}, {"nucleus": "²⁹Si", "count": 2, "place_Å": "5.55 -5.55 0.22", "from_the_nearest_atom_with_the_most_spin_Å": 7.85, "neighbours": "4 Ge at 2.39 to 2.40 Å", "spin_on_each_atom": {"HSE06": 0.015, "DD-PBE0": 0.017, "r²SCAN": 0.017, "PBEsol": 0.019, "PBEsol on the mesh": 0.017}, "spin_in_its_sphere_in_HSE06": {"s": 0.001, "p": 0.006}, "isotropic_a_MHz": {"HSE06": -9.36, "DD-PBE0": -9.08, "r²SCAN": -12.3, "PBEsol": -8.68, "PBEsol on the mesh": -15.4}, "axial_b_MHz": {"HSE06": -1.97, "DD-PBE0": -2.17, "r²SCAN": -2.18, "PBEsol": -2.46, "PBEsol on the mesh": -1.62}, "principal_values_in_HSE06_MHz": [-13.3, -7.49, -7.3], "axis_of_b_in_HSE06": "0.65 -0.65 -0.40"}, {"nucleus": "⁷³Ge", "count": 4, "caution": "Some of these results are doubtful; see the notes after them.", "place_Å": "-4.15 1.38 4.35", "from_the_nearest_atom_with_the_most_spin_Å": 6.17, "neighbours": "4 Si at 2.40 to 2.42 Å", "spin_on_each_atom": {"HSE06": 0.012, "DD-PBE0": 0.012, "r²SCAN": 0.013, "PBEsol": 0.01, "PBEsol on the mesh": 0.012}, "spin_in_its_sphere_in_HSE06": {"s": 0.002, "p": 0.007}, "isotropic_a_MHz": {"HSE06": -5.25, "DD-PBE0": -4.9, "r²SCAN": -5.56, "PBEsol": -3.91, "PBEsol on the mesh": -6.68}, "axial_b_MHz": {"HSE06": -0.75, "DD-PBE0": -0.75, "r²SCAN": -0.78, "PBEsol": -0.6, "PBEsol on the mesh": -0.62}, "principal_values_in_HSE06_MHz": [-6.75, -4.56, -4.45], "axis_of_b_in_HSE06": "0.60 -0.59 -0.54", "notes_on_the_results": {"caution": ["Between the one k-point and the mesh, PBEsol differs by over a third in this shell's largest hyperfine coupling, so every method is rough there."]}}, {"nucleus": "²⁹Si", "count": 4, "place_Å": "-5.54 0.00 5.76", "from_the_nearest_atom_with_the_most_spin_Å": 7.99, "neighbours": "4 Ge at 2.40 to 2.41 Å", "spin_on_each_atom": {"HSE06": 0.005, "DD-PBE0": 0.005, "r²SCAN": 0.006, "PBEsol": 0.006, "PBEsol on the mesh": 0.006}, "spin_in_its_sphere_in_HSE06": {"s": 0.001, "p": 0.002}, "isotropic_a_MHz": {"HSE06": -4.53, "DD-PBE0": -4.69, "r²SCAN": -5.45, "PBEsol": -4.63, "PBEsol on the mesh": -7.83}, "axial_b_MHz": {"HSE06": -0.68, "DD-PBE0": -0.7, "r²SCAN": -0.68, "PBEsol": -0.75, "PBEsol on the mesh": -0.58}, "principal_values_in_HSE06_MHz": [-5.88, -3.91, -3.81], "axis_of_b_in_HSE06": "-0.63 -0.43 0.64"}], "agreement_between_methods": {"about": "Each is against HSE06. The overlap is 1 − Σ|s − s′|/Σ(|s| + |s′|) over all atoms, and is 1 where their spins are the same. The counts and the mean are over the shells above that have a principal value of 5 MHz or more in HSE06, and the mean is of the changes' sizes, in the principal value whose axis lies nearest to that of HSE06's largest.", "DD-PBE0": {"overlap_of_the_atoms'_spins": 0.94, "shells_with_the_same_sign_of_a": "8 of 8", "same_strongest_shell": true, "mean_change_in_the_largest_principal_value_percent": 8}, "r²SCAN": {"overlap_of_the_atoms'_spins": 0.96, "shells_with_the_same_sign_of_a": "8 of 8", "same_strongest_shell": true, "mean_change_in_the_largest_principal_value_percent": 11}, "PBEsol": {"overlap_of_the_atoms'_spins": 0.73, "shells_with_the_same_sign_of_a": "8 of 8", "same_strongest_shell": true, "mean_change_in_the_largest_principal_value_percent": 32}}, "host_crystal": {"space_group": "F-43m", "primitive_cell_Å": ["2.7734 -2.7734 0.0000", "-2.7734 0.0000 -2.7734", "2.7734 2.7734 0.0000"], "supercell_matrix": [[3, 6, 3], [3, 0, 3], [3, 0, -3]], "nearest_image_Å": 16.6}, "run_times": ["a rough start in PBEsol or PBEsol+U, an HSE06 relaxation, and the couplings in HSE06 and then in the three other methods, and in PBEsol on a mesh, in VASP (216 atoms): 9,194 s on 32 vCPUs (Intel Xeon).", "a rough start in PBEsol or PBEsol+U and an HSE06 relaxation of the other state, in VASP (216 atoms): 4,890 s on 32 vCPUs (Intel Xeon)."]}